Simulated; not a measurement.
{"formula": "KLuS2", "space_group": "R-3m", "property": "relaxed structure and formation energy", "method": {"name": "r²SCAN", "program": "dft", "known_error": "On compounds other than oxides and halides in our tests, it missed measured formation enthalpies by 0.06 eV per atom and volumes by 1.6% on average. Its competing phases and elements may have used one too. Put on one zero, their energies agreed within 0.13 meV per atom in nine of ten, but about one magnetic run in fifty ended in another state."}, "notes": ["A learned potential took the relaxation's first steps, and DFT finished it. No distortion of lower symmetry was looked for, except any that an order of spins or orbitals brings, so the crystal may be unstable against one.", "The hull is built from a list of measured and predicted phases of these elements, in the same method. Most of those were relaxed by a learned potential and then loosely by DFT, which in a few left the potential's cell as it was.", "The formation energy is relative to bcc K, hcp Lu (ferromagnetic in r²SCAN, unlike the real metal; the moments lower that metal by about 25 meV per Lu atom) and orthorhombic S₈.", "The gap in r²SCAN is typically 20 to 30% too narrow, by our tests."], "caution": "Some of these results are doubtful; see the notes after them.", "structure": {"cell": {"a": 3.952, "c": 21.904}, "sites": [["K", "3a", 0, 0, 0], ["Lu", "3b", 0, 0, 0.5], ["S", "6c", 0, 0, 0.2331]], "relaxed_in": "r²SCAN", "before_relaxation": {"source": "a measured one from the Crystallography Open Database", "space_group": "R-3m", "cell": {"a": 3.949, "c": 21.871}, "sites": [["K", "3a", 0, 0, 0], ["Lu", "3b", 0, 0, 0.5], ["S", "6c", 0, 0, 0.2337]]}}, "values": {"formation_energy_eV_per_atom": -2.138, "energy_above_hull_meV_per_atom": 0, "cohesive_energy_eV_per_atom": 4.91, "band_gap_eV": 2.7, "gap_is_direct": false, "least_direct_gap_eV": 3.58, "density_g_per_cm3": 4.68, "volume_Å3_per_atom": 24.69, "magnetic_order": "none", "dimensions_of_bonding": 3, "is_polar": false, "nearest_neighbours_Å": {"Lu–S": 2.71, "K–S": 3.17}, "neighbours": {"K": "6 S at 3.17 Å [KS₆ octahedron, angles 77 to 103°]", "Lu": "6 S at 2.71 Å [LuS₆ octahedron, angles 86 to 94°]", "S": "3 Lu at 2.71 Å and 3 K at 3.17 Å"}, "shortest_distances_of_other_pairs_Å": {"K–K": 3.95, "Lu–Lu": 3.95}, "lowest_mixture_of_other_formulas": [{"formula": "KLu5S8", "space_group": "C2/m", "share_of_atoms": 0.7, "formation_energy_eV_per_atom": -2.249, "structure_is_from": "OQMD"}, {"formula": "K2S", "space_group": "Fm-3m", "share_of_atoms": 0.3, "formation_energy_eV_per_atom": -1.264, "structure_is_from": "the Materials Project"}], "energy_above_that_mixture_meV_per_atom": -184}, "measured": ["Measured at 301 K: a = 3.949 Å and c = 21.871 Å (Fábry et al., Acta Crystallographica B, 2014; COD 2105802). The relaxed volume is 0.3% larger. In the measured cell, the relaxed fractional coordinates put every atom within 0.02 Å of its measured place.", "The measured optical gap is 4.03 eV, at room temperature, by photoluminescence excitation, on Eu-doped single-crystalline platelets, taken here to be of the form with space group R-3m (quoted by Jarý et al., Materials, 2015).", "Measured: volume 24.61 Å³/atom (301 K, diffraction)."], "notes_on_the_results": {"notes": ["Through its 6 S, Lu shares edges with 6 Lu. That count leaves out K.", "Another structure of this formula, one built by analogy with a form of CsLuS₂, in space group P6_3/mmc, lies 4 meV per atom above the crystal, which counts as a tie, and has nearly the same volume.", "The relaxed crystal is itself among the listed phases, one from the Materials Project, and the Materials Project or the COD lists a sample in its space group.", "No moments survive from a start with parallel spins.", "The band gap is indirect, from Γ to the zone-boundary point k = (0, 0.5, 1). The least direct gap lies at the zone-boundary point k = (0, 0.5, 1). Here k is in the reciprocal axes of the conventional cell."]}, "run_times": {"relaxation_and_ground_state": ["r²SCAN single point, 2 runs (4 atoms): 7 s (108 k-points, spin-polarised) and 7 s (400 k-points) on 4 vCPUs (AMD EPYC).", "r²SCAN relaxation (4 atoms, 108 k-points, 5 steps): 8 s on 4 vCPUs (AMD EPYC).", "r²SCAN single point with band energies, 2 runs (4 atoms, 108 k-points): 6 s (bands at 80 k-points) and 6 s (bands at 38 k-points) on 4 vCPUs (AMD EPYC).", "Together these used 2.3 vCPU-minutes."]}}